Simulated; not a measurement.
{"formula": "RaPa4O10", "space_group": "I4/mmm", "property": "magnetic ground state among collinear orders", "method": {"name": "r²SCAN", "program": "dft", "known_error": "On compounds of Ce, Yb and the actinides in our tests, it told rightly whether a magnet has a net moment or is an antiferromagnet in 29 of 41, and gave moments to 30 of 43 that have no magnetic order."}, "notes": ["The moments are spins alone, and a site's is that within a sphere whose radius is about 0.4 of its atom's shortest bond.", "A label such as Pa1 counts that element's sites, in the structure's order.", "The values with spin–orbit coupling rest on a further run, with no atom moved and the spins started along c. All the others leave it out.", "Nearly all the compounds of Ra from which the hull is built are copies of like elements' compounds, so a missing competing phase is likelier than usual.", "Few compounds of Pa have been made, so a missing competing phase is likelier than usual.", "A partly filled 5f shell has several states in r²SCAN, and a calculation can end in one that is up to 0.1 eV per atom above the lowest, with another gap and another ranking of the magnetic orders.", "The moments on protactinium are the spins alone, without the orbital moment, which opposes the spin and is usually as large or larger. The real moments on protactinium, and their order, may be quite different, or they may vanish.", "r²SCAN can give a metal moments that are too large, or that the real one lacks, and can choose the wrong order."], "caution": "Some of these results are doubtful; see the notes after them.", "structure": {"cell": {"a": 3.853, "c": 29.13}, "sites": [["Ra", "2a", 0, 0, 0], ["Pa", "4e", 0, 0, 0.2023], ["Pa", "4e", 0, 0, 0.3948], ["O", "4d", 0, 0.5, 0.25], ["O", "8g", 0, 0.5, 0.0682], ["O", "8g", 0, 0.5, 0.1581]], "relaxed_in": "r²SCAN", "starting_structure": "a guess, made by putting other elements into another crystal's structure, with its cell estimated from like compounds, by learned potentials and a fit to DFT's volumes"}, "values": {"magnetic_order": "antiferromagnetic", "kind_of_order_is_decided_in_this_method": false, "net_moment_μB_per_formula_unit": 0.0, "site_moments_μB": {"Pa1": [0.52, -0.52], "Pa2": [0.13, -0.13]}, "with_spin_orbit": {"sizes_of_spin_moments_μB": {"Pa": {"from": 0.04, "to": 0.35}}, "net_spin_moment_μB_per_formula_unit": 0.1}, "without_it_on_the_same_k_points": {"sizes_of_spin_moments_μB": {"Pa": {"from": 0.13, "to": 0.52}}, "net_spin_moment_μB_per_formula_unit": 0.0}, "list_of_orders": [{"order": "parallel spins", "energy_meV_per_magnetic_atom": 0}, {"order": "the ground state's order (spins opposed in none of the Pa1–Pa1 pairs at 3.85 Å, none at 3.89 Å and all at 11.79 Å)", "energy_meV_per_magnetic_atom": 0.0}, {"order": "spins opposed in none of the Pa1–Pa1 pairs at 3.85 Å, all at 3.89 Å and none at 11.79 Å", "energy_meV_per_magnetic_atom": 11.1}, {"order": "spins opposed in none of the Pa1–Pa1 pairs at 3.85 Å, all at 3.89 Å and all at 11.79 Å", "energy_meV_per_magnetic_atom": 11.6}]}, "ground_state": {"method": "r²SCAN", "program": "dft", "energy_above_hull_meV_per_atom": 0}, "notes_on_the_results": {"notes": ["By their coarse meshes of k-points, the list's energies can be several meV off.", "The magnetic order is undecided, since the lowest states are too close to rank with confidence. One of them has a net moment of 1.7 μB per formula unit, and the values are for another. Spins are parallel out to 11.57 Å, and opposed in all of the Pa1–Pa1 pairs at 11.79 Å and in none at 12.18 Å. The spins form (001) layers 2.8 to 11.8 Å apart, two up and two down.", "This is the lowest state found from 14 collinear starts. The list's distances and energies, per magnetic atom, are from rougher runs with fewer k-points, on the structure relaxed from parallel spins. With the full k-points, and relaxed only where that promised a gain, this state lies 0.7 meV per magnetic atom below parallel spins. Relaxing this order promised next to no gain, so its structure is the one to which the parallel start relaxed. The list leaves out further states, from +24 up. The atoms that count as magnetic here are half of the Pa.", "The ground state's Fermi level lies about 0.5 eV above a gap of about 2.2 eV, with 4 electrons between them for every 30 atoms. r²SCAN puts the filled 5f levels of protactinium too high and the empty ones too low, which can close a gap. Such salts are usually insulators, so the real crystal may well have a gap.", "Spin–orbit coupling takes the ground state's density of states at the Fermi level from 0.28 to 0.51 per eV per atom. So large a change may come from a sharp peak, and is then unreliable."]}}